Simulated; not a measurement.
{"formula": "TiV2", "space_group": "P6_3/mmc", "property": "optical response and colour of a metal", "method": {"name": "r²SCAN", "program": "dft", "known_error": "In our tests on 21 metals, its reflectance near 633 nm missed the measured one by 4 percentage points in the median, but by 19 to 28 in copper, TiN and AuAl₂, and in an earlier test by 38 in VN."}, "notes": ["The spectrum is that of independent particles, without local fields or spin–orbit coupling. The free electrons' damping isn't calculated, but taken as 0.1 eV. The transitions between bands are smeared by 0.1 eV, and their lifetimes, which would smooth peaks and dips, are left out.", "A reflectance is a flat surface's at normal incidence, and the colour is that of its mirror reflection in daylight. They and ε are means over polarisations. The film is free-standing and has that mean ε, and the sunlight is AM1.5G. The sphere is far smaller than the wavelength, and a value for a range is a mean over photon energy.", "These are the figures of the magnetic order that is given, and can change much with that order. The plasma energy and colour can be far off if the moments are false.", "The lowest plasmon is taken as the first energy at which ε₁ rises through zero with an ε₂ under 2, or under 5 if that zero is sharp. The strongest peak of energy loss can lie far higher. Over 8 eV ε₁ often grazes zero, so the plasmon can be many eV wide, and another zero could have counted. Its energy hasn't been tested against measurement.", "The remaining notes are on the crystal's structure and ground state.", "r²SCAN can give a metal moments that are too large, or that the real one lacks, and can choose the wrong order."], "caution": "The crystal's structure or ground state is in some doubt; see the notes after the results.", "values": {"unscreened_plasma_energy_of_free_electrons_eV": 2.62, "least_unscreened_plasma_energy_over_polarisations_eV": 2.19, "polarisation_of_plasmon_and_onset": "across c", "lowest_plasmon_eV": 10.28, "interband_onset_eV": null, "reflectance_percent": {"450 nm": 56, "550 nm": 62, "633 nm": 63, "650 nm": 64}, "permittivity_at_633_nm": {"ε1": -3.7, "ε2": 33}, "interband_ε2": {"0.5 eV": 100, "0.75 eV": 63, "1 eV": 51, "1.25 eV": 41, "1.5 eV": 39, "2 eV": 31, "3 eV": 21, "5 eV": 7.9}, "plasmonic_quality_−ε1/ε2_at_633_nm": 0.11, "colour_CIELAB": {"L*": 83, "a*": -1, "b*": 4, "C*": 4}, "sunlight_absorbed_by_an_opaque_piece_percent": 37, "daylight_through_a_10_nm_film_percent": 14, "width_of_hyperbolic_range_eV": 0.0, "absorption_of_a_small_sphere_in_water_um2_per_um3": {"400 to 700 nm": 11, "700 to 1350 nm": 3.4}, "mean_interband_ε2_from_800_to_2500_nm": 55}, "structure": {"cell": {"a": 5.122, "c": 7.87}, "sites": [["Ti", "4f", "1/3", "2/3", 0.0638], ["V", "2a", 0, 0, 0], ["V", "6h", 0.8279, 0.6558, 0.25]], "relaxed_in": "r²SCAN", "starting_structure": "a calculated one from the Open Quantum Materials Database"}, "ground_state": {"method": "r²SCAN", "program": "dft", "energy_above_hull_meV_per_atom": 95, "magnetic_order": "ferromagnetic"}, "notes_on_the_results": {"notes": ["The free electrons' plasma energy is 2.62 eV (2.8 across c and 2.2 along c). The plasmon is given for light polarised across c, where the crystal conducts best. That polarisation's ε₁ first rises through zero at 0.94 eV, but with an ε₂ of 44 that is too damped to count as a plasmon. The lowest zero that is sharp, or has little loss, is the plasmon at 10.28 eV.", "Up to 8 eV, the mean ε₂ of the transitions between bands has a local peak of 4.8 at 7.1 eV. For light polarised across c, the ε₂ of the transitions between bands is already over 1 at 0.3 eV, the lowest energy that is looked at, so no onset is given. A clear window, in which it stays under 1 just above the plasmon, is looked for only where the plasmon lies under 5 eV.", "The absorption of a small sphere of it in water has no strong, clear peak between 0.5 and 5 eV, but rises to 42 μm² per μm³ by 5 eV. The sphere's plasmon needs ε₁ near −3.5 and a small ε₂.", "From 0.3 eV, the lowest energy that is looked at, to 0.94 eV, ε₁ is negative for one polarisation and positive for another, and that is the widest of several such stretches. But to count as hyperbolic it has to be larger in size than ε₂ in both, and no such range is 0.05 eV wide. Within that stretch it comes nearest at 0.54 eV, where ε is −25 + 97i across c and 23 + 97i along c.", "The remaining notes are on the crystal's structure and ground state.", "The crystal lies 95 meV per atom above another structure of this formula, one from Alexandria in space group I4/mmm."]}, "run_times": {"this_property": ["r²SCAN single point with independent-particle optics (12 atoms, 700 k-points, 194 bands, k·p interpolation between the k-points, spin-polarised): 57 s on 16 vCPUs (AMD EPYC)."]}}